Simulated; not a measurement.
{"formula": "CdNi4O8", "space_group": "R-3m", "property": "magnetic ground state among collinear orders", "method": {"name": "r²SCAN+U (U = 2.4 eV on Ni)", "program": "dft", "known_error": "On oxides and halides with a U in our tests, it told rightly whether a magnet has a net moment or is an antiferromagnet in 158 of 184, missed measured ordered moments by 0.3 μB on average, and gave an order to 10 of 11 that really have none. Its competing phases and elements may have used any of our builds. Put on one zero, their energies agreed within 0.13 meV per atom in nine of ten, but about one magnetic run in fifty ended in another state."}, "notes": ["The moments are spins alone, and a site's is that within a sphere whose radius is about 0.4 of its atom's shortest bond.", "A label such as Ni1 counts that element's sites, in the structure's order.", "In our tests on oxides of divalent Mn or Ni, the gap in r²SCAN with a U was mostly too narrow, by up to 1.8 eV."], "caution": "Some of these results are doubtful; see the notes after them.", "structure": {"cell": {"a": 5.66, "c": 16.42}, "sites": [["Cd", "3a", 0, 0, 0], ["Ni", "3b", 0, 0, 0.5], ["Ni", "9d", 0.5, 0, 0.5], ["O", "6c", 0, 0, 0.2244], ["O", "18h", 0.1552, 0.8448, 0.1061]], "relaxed_in": "r²SCAN+U (U = 2.4 eV on Ni)", "starting_structure": "a calculated one, made by putting other elements into a structure from the Materials Project or the Crystallography Open Database and relaxing it with the learned potential PET-OMat"}, "values": {"magnetic_order": "antiferromagnetic", "kind_of_order_is_decided_in_this_method": true, "net_moment_μB_per_formula_unit": 0.0, "site_moments_μB": {"Ni1": [1.67, -1.67], "Ni2": [0.04, -0.04, 0.0], "O2": [0.05, -0.05]}, "list_of_orders": [{"order": "the ground state's order (spins opposed in 2/3 of the Ni1–Ni1 pairs at 5.66 Å and 2/3 at 6.37 Å)", "energy_meV_per_magnetic_atom": -10.9}, {"order": "spins opposed in 2/3 of the Ni1–Ni1 pairs at 5.66 Å and 1/3 at 6.37 Å", "energy_meV_per_magnetic_atom": -9.9}, {"order": "spins opposed in none of the Ni1–Ni1 pairs at 5.66 Å and all at 6.37 Å", "energy_meV_per_magnetic_atom": -3.4}, {"order": "parallel spins", "energy_meV_per_magnetic_atom": 0}]}, "ground_state": {"method": "r²SCAN+U", "program": "dft", "energy_above_hull_meV_per_atom": 53}, "notes_on_the_results": {"notes": ["By their coarse meshes of k-points, the list's energies can be several meV off.", "Spins are opposed in 2/3 of the Ni1–Ni1 pairs at 5.66 Å and in 2/3 at 6.37 Å. The spins form alternating (012) layers, 4.2 Å apart.", "This is the lowest state found from five collinear starts. The list's distances and energies, per magnetic atom, are from rougher runs with fewer k-points, on the structure relaxed from parallel spins. With the full k-points, and relaxed only where that promised a gain, this state lies 10.9 meV per magnetic atom below parallel spins. Relaxing this order promised next to no gain, so its structure is the one to which the parallel start relaxed. The list leaves out the state without moments, which lies at +1675. The atoms that count as magnetic here are 1/4 of the Ni.", "The electrons with a U may settle in several states, and this is the lowest that a search found in this cell."]}}